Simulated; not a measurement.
{"formula": "KBi(CO3)2", "space_group": "C2/c", "property": "refractive index and optical absorption", "method": {"name": "r²SCAN with spin–orbit coupling, by independent particles, with the shift that would give HSE06's gap without the coupling, and without excitons, local fields or phonons", "program": "dft", "known_error": "In our tests it missed 15 measured gaps of compounds of Tl, Pb or Bi by 0.4 eV on average, mostly too low, and eight refractive indices were 4% too high."}, "notes": ["Each transition is smeared by 0.1 eV, which limits how well an onset is placed.", "Local fields, which are strong in a molecule or a molecular ion, would lower the index most along its bonds, and can halve the birefringence, though they hardly changed a carbonate's.", "The remaining notes are on the crystal's structure and ground state.", "With spin–orbit coupling a gap in r²SCAN is usually too narrow, so it needn't be nearer the real one than the gap without."], "values": {"refractive_index_at_long_wavelengths": 1.79, "electronic_permittivity": 3.22, "refractive_index_at_589_nm": 1.83, "refractive_index_at_589_nm_by_polarisation": {"at 20° from c": 1.74, "along b": 1.88, "at 44° from a": 1.88}, "birefringence_at_long_wavelengths": 0.134, "birefringence_at_589_nm": 0.143, "abbe_number": 29, "onset_of_direct_absorption_at_1_per_μm_eV": 4.82, "onset_above_band_gap_eV": 0.08, "onset_of_direct_absorption_at_10_per_μm_eV": 4.89, "direct_absorption_at_589_nm_per_μm": 0, "efficiency_of_an_ideal_solar_cell_0.5_μm_thick_by_direct_absorption_percent": 0.0}, "structure": {"cell": {"a": 8.684, "b": 9.803, "c": 7.127, "beta": 113.46}, "sites": [["K", "4e", 0, 0.1321, 0.25], ["Bi", "4e", 0, 0.5966, 0.25], ["C", "8f", 0.2337, 0.3868, 0.2754], ["O", "8f", 0.0851, 0.3923, 0.1227], ["O", "8f", 0.1742, 0.2168, 0.6921], ["O", "8f", 0.2263, 0.0082, 0.6057]], "relaxed_in": "r²SCAN", "starting_structure": "a calculated one from the Alexandria database"}, "ground_state": {"method": "r²SCAN", "program": "dft", "energy_above_hull_meV_per_atom": 0, "magnetic_order": "none"}, "notes_on_the_results": {"notes": ["Every transition is moved up by 1.03 eV, which without the coupling would make the least direct gap 5.87 eV, as in HSE06. The coupling narrows r²SCAN's least direct gap by 1.04 eV, to 3.80 eV, which the shift makes 4.82 eV. It narrows r²SCAN's band gap by 1.01 eV, and the same change turns the 5.75 eV in HSE06 into 4.75 eV.", "Up to 12 eV, the mean ε₂, smoothed by 0.1 eV, has peaks of 2.5 at 5.8 eV and 3.6 at 8.6 eV.", "Without the coupling, by the same functional and shift, absorption would reach 1 per μm at 5.87 eV, which is 0.12 eV above its band gap of 5.75 eV; the index at 589 nm would be 1.79; the Abbe number would be 37.6; a film's efficiency would be 0.0%.", "The remaining notes are on the crystal's structure and ground state.", "Without spin–orbit coupling, a wide gap in r²SCAN of an oxide of Bi is typically within about 10% of the measured edge of absorption."]}, "run_times": {"this_property": ["r²SCAN single point (20 atoms, 36 k-points): 12 s on 4 vCPUs (Intel Xeon).", "HSE06 single point with band energies (20 atoms, 3×3×3 k-mesh, bands at 8 k-points): 13 s on 16 vCPUs (AMD EPYC).", "r²SCAN+SOC single point with band energies (20 atoms, 36 k-points, with a search for the band edges over many further k-points): 18 s on 16 vCPUs (Intel Xeon).", "r²SCAN+SOC single point with independent-particle optics (20 atoms, 45 k-points, 1,215-point k-mesh for the optics, 256 bands): 17 min on 16 vCPUs (Intel Xeon).", "r²SCAN single point with independent-particle optics (20 atoms, 45 k-points, 1,215-point k-mesh for the optics, 128 bands): 45 s on 16 vCPUs (AMD EPYC).", "r²SCAN single point with independent-particle optics (20 atoms, 84 k-points, 128 bands, k·p interpolation between the k-points): 95 s on 4 vCPUs (Intel Xeon).", "Together these used 5.0 vCPU-hours."]}}